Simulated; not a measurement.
{"formula": "C13H18N2O3", "space_group": "P2_1", "property": "relaxed structure and formation energy", "method": {"name": "r²SCAN+rVV10", "program": "dft", "known_error": "On molecular and organic crystals with hydrogen in our tests, none with a Hubbard U, it put 14 formation energies 0.1 eV per atom below their measured enthalpies, and made volumes 5% too small, on average. Its competing phases and elements may have used any of our builds. Put on one zero, their energies agreed within 0.13 meV per atom in nine of ten, but about one magnetic run in fifty ended in another state."}, "notes": ["The hull is built from a list of measured and predicted phases of these elements, in the same method. Most of those were relaxed by a learned potential and then loosely by DFT, which in a few left the potential's cell as it was.", "The formation energy leaves out zero-point energy, which matters with so much hydrogen.", "The cohesive energy is relative to free atoms, and not to free molecules.", "An organic compound can lie far above the hull and still keep, since its bonds change only over high barriers.", "The groups are judged by their atoms' distances, and leave out bonds to metals.", "A label such as C1 counts that element's sites, in the structure's order.", "The formation energy is relative to graphite, H₂ molecules, O₂ molecules and N₂ molecules.", "Our list of phases has no other structure of this formula, so none was compared.", "In a crystal of molecules, the gap in r²SCAN+rVV10 was typically 35 to 45% narrower than by G₀W₀ in our tests."], "structure": {"cell": {"a": 8.935, "b": 5.925, "c": 12.529, "beta": 107.26}, "sites": [["C", "2a", 0.0636, 0, 0.2233], ["C", "2a", 0.0635, 0.8268, 0.9388], ["C", "2a", 0.0959, 0.3291, 0.1192], ["C", "2a", 0.0944, 0.4947, 0.8345], ["C", "2a", 0.133, 0.1659, 0.7391], ["C", "2a", 0.161, 0.1683, 0.2007], ["C", "2a", 0.1602, 0.6629, 0.9155], ["C", "2a", 0.1985, 0.7471, 0.55], ["C", "2a", 0.2201, 0.3918, 0.478], ["C", "2a", 0.3274, 0.1807, 0.2591], ["C", "2a", 0.3537, 0.7231, 0.6409], ["C", "2a", 0.3752, 0.35, 0.5662], ["C", "2a", 0.3848, 0.8127, 0.0484], ["H", "2a", 0.0367, 0.0756, 0.7572], ["H", "2a", 0.0936, 0.2395, 0.6554], ["H", "2a", 0.1152, 0.8737, 0.2856], ["H", "2a", 0.1107, 0.9553, 1.001], ["H", "2a", 0.1181, 0.8541, 0.5775], ["H", "2a", 0.1699, 0.4589, 0.1006], ["H", "2a", 0.1563, 0.2339, 0.453], ["H", "2a", 0.2201, 0.8251, 0.4762], ["H", "2a", 0.2289, 0.0484, 0.7457], ["H", "2a", 0.2405, 0.4696, 0.4038], ["H", "2a", 0.3366, 0.6681, 0.7207], ["H", "2a", 0.3375, 0.7998, 0.1194], ["H", "2a", 0.3544, 0.2597, 0.6373], ["H", "2a", 0.3632, 0.9832, 0.0136], ["H", "2a", 0.3891, 0.3224, 0.2355], ["H", "2a", 0.4102, 0.8886, 0.6534], ["H", "2a", 0.4527, 0.2486, 0.5325], ["H", "2a", 0.5103, 0.7808, 0.0752], ["O", "2a", 0.1228, 0.5359, 0.5198], ["O", "2a", 0.1959, 0.3353, 0.8209], ["O", "2a", 0.3165, 0.6467, 0.9657], ["N", "2a", 0.3951, 0.0359, 0.3347], ["N", "2a", 0.4524, 0.5642, 0.6043]], "relaxed_in": "r²SCAN+rVV10", "before_relaxation": {"source": "a measured one from the Crystallography Open Database", "space_group": "P2_1", "cell": {"a": 9.164, "b": 6.028, "c": 13.133, "beta": 109.99}, "sites": [["C", "2a", 0.0628, 0, 0.2187], ["C", "2a", 0.0684, 0.8132, 0.9396], ["C", "2a", 0.0901, 0.3165, 0.1185], ["C", "2a", 0.0941, 0.493, 0.8384], ["C", "2a", 0.1323, 0.1755, 0.7438], ["C", "2a", 0.1559, 0.1633, 0.1976], ["C", "2a", 0.1606, 0.6547, 0.9183], ["C", "2a", 0.1994, 0.7254, 0.5556], ["C", "2a", 0.2264, 0.3935, 0.4793], ["C", "2a", 0.324, 0.1752, 0.2579], ["C", "2a", 0.3558, 0.7034, 0.6449], ["C", "2a", 0.3836, 0.3562, 0.5646], ["C", "2a", 0.3889, 0.8031, 0.0489], ["H", "2a", 0.0539, 0.0922, 0.7603], ["H", "2a", 0.0873, 0.2466, 0.6747], ["H", "2a", 0.107, 0.8944, 0.272], ["H", "2a", 0.1116, 0.9189, 0.993], ["H", "2a", 0.1311, 0.8138, 0.5818], ["H", "2a", 0.1521, 0.4246, 0.1034], ["H", "2a", 0.1777, 0.2513, 0.4542], ["H", "2a", 0.2128, 0.803, 0.4946], ["H", "2a", 0.2136, 0.0772, 0.7415], ["H", "2a", 0.2391, 0.4699, 0.4179], ["H", "2a", 0.343, 0.6365, 0.7085], ["H", "2a", 0.344, 0.7995, 0.1051], ["H", "2a", 0.3722, 0.2686, 0.6234], ["H", "2a", 0.3723, 0.9466, 0.0151], ["H", "2a", 0.3824, 0.2866, 0.2413], ["H", "2a", 0.4024, 0.8487, 0.6647], ["H", "2a", 0.4496, 0.2749, 0.5336], ["H", "2a", 0.4983, 0.7745, 0.0796], ["O", "2a", 0.13, 0.5199, 0.5206], ["O", "2a", 0.1946, 0.3381, 0.8248], ["O", "2a", 0.3171, 0.6367, 0.9694], ["N", "2a", 0.3907, 0.0376, 0.3319], ["N", "2a", 0.4544, 0.5661, 0.6059]]}}, "values": {"formation_energy_eV_per_atom": -0.159, "energy_above_hull_meV_per_atom": 246, "cohesive_energy_eV_per_atom": 4.61, "band_gap_eV": 2.87, "gap_is_direct": false, "least_direct_gap_eV": 2.91, "density_g_per_cm3": 1.31, "volume_Å3_per_atom": 8.8, "magnetic_order": "none", "covalent_groups_of_non_metals_per_formula_unit": {"C13H18N2O3": 1}, "dimensions_of_bonding": 0, "is_polar": true, "nearest_neighbours_Å": {"C–H": 1.08, "C–N": 1.29, "C–O": 1.35, "N–N": 1.36, "C–C": 1.38}, "neighbours": {"C1, C2 and C3": "1 H at 1.08 Å and 2 C at 1.38 to 1.41 Å (C–C–C 120 to 121°)", "C4 and C7": "1 O at 1.35 Å and 2 C at 1.38 to 1.42 Å", "C5 and C13": "3 H at 1.09 Å and 1 O at 1.43 Å", "C6": "3 C (1 at 1.39, 1 at 1.41 and 1 at 1.45 Å)", "C8 and C9": "2 H at 1.09 to 1.10 Å (109° apart), 1 O at 1.42 Å and 1 C at 1.51 to 1.52 Å (O–C–C 111 to 112°)", "C10": "1 H at 1.09 Å, 1 N at 1.29 Å and 1 C at 1.45 Å (N–C–C 122°)", "C11 and C12": "2 H at 1.09 to 1.10 Å (109° apart), 1 N at 1.45 to 1.46 Å and 1 C at 1.51 to 1.52 Å (N–C–C 109 to 110°)", "H1, H2, H3, H4, H5, H6, H7, H8, H9, H10, H11, H12, H13, H14, H15, H16, H17 and H18": "1 C at 1.08 to 1.10 Å", "O1, O2 and O3": "2 C at 1.35 to 1.43 Å (109 to 117° apart)", "N1": "1 C at 1.29 Å and 1 N at 1.36 Å (C–N–N 120°)", "N2": "1 N at 1.36 Å and 2 C at 1.45 and 1.46 Å"}, "lowest_mixture_of_other_formulas": [{"formula": "NH3·H2O", "space_group": "Pbca", "share_of_atoms": 0.389, "formation_energy_eV_per_atom": -0.675}, {"formula": "C", "share_of_atoms": 0.319}, {"formula": "CH4", "space_group": "I-43m", "share_of_atoms": 0.208, "formation_energy_eV_per_atom": -0.258, "structure_is_from": "the Materials Project"}, {"formula": "H2O", "space_group": "R-3", "share_of_atoms": 0.083, "formation_energy_eV_per_atom": -1.067, "structure_is_from": "the Materials Project"}], "energy_above_that_mixture_meV_per_atom": 246}, "measured": ["Measured at an unlisted temperature: a = 9.164 Å, b = 6.028 Å, c = 13.133 Å and β = 109.99° (Acta Crystallographica E, 2014; COD 2240701). The relaxed volume is 7.1% smaller. In the measured cell, the relaxed fractional coordinates put every atom but H within 0.13 Å of its measured place, and every H within 0.30 Å. A measured place of H is often rough, above all where it was found with X-rays, which hardly see H and put it too near the atom that it is bonded to."], "notes_on_the_results": {"notes": ["DFT reaches this structure both by itself and after a learned potential has taken the relaxation's first steps. No distortion of lower symmetry was looked for, except any that an order of spins or orbitals brings, so the crystal may be unstable against one.", "Its volume ends 7% smaller than in the measured structure from which it began. The calculation leaves out thermal and zero-point expansion.", "The strongest bonds, judged by their lengths, form separate C₁₃H₁₈O₃N₂ groups, and the shortest contact between those is H–H at 2.25 Å. Between atoms other than H it is C–O at 3.23 Å.", "No moments survive from a start with parallel spins.", "The band gap is indirect, from the zone-boundary point k = (0.5, 0, 0) to Γ. The least direct gap lies at Γ. Here k is in the reciprocal axes of the conventional cell."]}, "run_times": {"relaxation_and_ground_state": ["The learned potential PET-MAD, first guess at the structure, which DFT may not use (72 atoms): 71 s on 4 vCPUs (AMD EPYC).", "r²SCAN+rVV10 single point, 2 runs (72 atoms, 12 k-points, spin-polarised): 27 s each on 16 vCPUs (Intel Xeon).", "r²SCAN+rVV10 relaxation, 4 runs (72 atoms): from 28 s (12 k-points, 8 steps) to 91 s (12 k-points, 14 steps) on 16 vCPUs (Intel Xeon), summing to 3.7 min.", "r²SCAN+rVV10 single point with band energies, 2 runs (72 atoms, 18 k-points): 27 s (bands at 10 k-points) and 38 s (bands at 55 k-points) on 16 vCPUs (Intel Xeon).", "Together these used 95 vCPU-minutes."]}}